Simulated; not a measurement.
{"formula": "Si", "space_group": "Fd-3m", "property": "a dopant's or impurity's charge states, levels and formation energy", "of": {"defect": "Cd on Si's site"}, "series": ["Guests on Si's site in Si (Fd-3m)", "Cd on Si's site in different crystals"], "results": {"r²SCAN": {"method": {"name": "r²SCAN supercell at one k-point, searched from several starting structures in PBEsol, corrected for its size, and set against HSE06's band edges, with the energies of the states that are stable or nearly so from a larger supercell of 128 atoms at four k-points", "program": "VASP 6.6.1 for the supercells and the alignment of the band edges, and our DFT code for the host's permittivities, gap in HSE06 and competing phases, with our own scripts for the search, the relaxations and the size correction", "known_error": "As it's run here, against 16 measured levels of s and p elements on a site (12 in Si or Ge), this method was 0.09 eV off on average, or 7% of the gap (34% at worst), where guessing mid-gap is 31% off. That passed our mark. It gave no value for 2 more. The tests of the method as it's run here weren't blind: the calculation, and our rules for which values count, were refined after results on those cases had been seen, though nothing was fitted to them. Formation energies were checked only for 8 interstitial 3d metals in Si, and were 0.43 eV (16%) from measured ones on average, and mostly too low.", "formation_energies": "They are VASP's, all lowered by 0.01 eV, which is our DFT code's difference from it on single points at a charge of 0, each with its own elements. That is because VASP's PAW files here are lighter."}, "values": {"host_band_gap_in_HSE06_eV": 1.14, "stable_charges": [0, -1, -2], "further_charges_may_be_stable": true, "transition_levels": [{"charges": "0/-1", "above_valence_band_eV": null, "below_conduction_band_eV": null}, {"charges": "-1/-2", "above_valence_band_eV": 1.07, "below_conduction_band_eV": 0.07}], "formation_energy_with_fermi_level_at_valence_band_top_eV": {"0": null, "-1": 3.23, "-2": 4.3}, "formation_energy_with_fermi_level_in_mid_gap_eV": null, "growth_for_these_energies": {"favours_the_defect": "most", "chemical_potentials_from_elements_at_0_K_eV": {"Cd": 0.0, "Si": 0.0}, "in_equilibrium_with": ["elemental Cd"]}, "unpaired_electrons": {"0": null, "-1": 1, "-2": 0}}, "bader_charges": {"method": "Bader's partition of r²SCAN's density in our DFT code, on VASP's structures and spins, in units of e. They are usually much smaller than formal charges.", "doubt": "For this defect, or for many in silicon, our DFT code warned of the partition, or left some electrons in basins without a nucleus. So all these charges may be far off.", "by_the_cell's_charge": {"0": {"guest": -0.04, "atom_that_it_replaces": 0.0, "nearest_neighbours": [{"element": "Si", "count": 4, "mean_charge": 0.04, "in_the_perfect_crystal": 0.0}]}, "−1": {"guest": -0.07, "atom_that_it_replaces": 0.0, "nearest_neighbours": [{"element": "Si", "count": 4, "mean_charge": 0.13, "in_the_perfect_crystal": 0.0}]}, "−2": {"guest": -0.11, "atom_that_it_replaces": 0.0, "nearest_neighbours": [{"element": "Si", "count": 4, "mean_charge": 0.35, "in_the_perfect_crystal": 0.0}]}}}, "second_code": {"method": "Our DFT code repeated the stable states in r²SCAN as single points on VASP's structures and spins, with its own PAW files and its own energies of the elements. It then searched each for a lower electronic state, with the spin free and the atoms held. The structures, the band edges, any change in a larger supercell and any hydrogen-like estimate are taken from the first calculation, so those aren't checked.", "levels_above_valence_band": {"(−1/−2)": {"VASP_eV": 1.07, "dft_eV": 1.05, "difference_as_percent_of_the_gap": -1.4}}, "search_by_charge": {"0": "It found no state more than 0.05 eV lower.", "−1": "It found no state more than 0.05 eV lower.", "−2": "It found no state more than 0.05 eV lower."}}}, "HSE06": {"method": {"name": "HSE06 supercell at one k-point, with the atoms relaxed from where r²SCAN left them after a search in PBEsol, and corrected for its size, with r²SCAN's changes of energy in a larger supercell of 128 atoms at four k-points", "program": "Our DFT code, after the semilocal runs in VASP 6.6.1, with our own scripts for the search, the relaxations and the size correction", "known_error": "As it's run here, against 18 measured levels of s and p elements on a site (13 in Si or Ge), this method was 0.08 eV off on average, or 9% of the gap (36% at worst), and mostly too high, where guessing mid-gap is 32% off. That passed our mark. The tests of the method as it's run here weren't blind: the calculation, and our rules for which values count, were refined after results on those cases had been seen, though nothing was fitted to them."}, "values": {"host_band_gap_eV": 1.14, "stable_charges": [1, 0, -1, -2], "transition_levels": [{"charges": "+1/0", "above_valence_band_eV": 0.19, "below_conduction_band_eV": 0.95}, {"charges": "0/-1", "above_valence_band_eV": 0.51, "below_conduction_band_eV": 0.64}, {"charges": "-1/-2", "above_valence_band_eV": 0.95, "below_conduction_band_eV": 0.19}]}}, "DD-RSH-CAM": {"method": {"name": "DD-RSH-CAM supercell at one k-point, with the atoms relaxed from where r²SCAN left them after a search in PBEsol, and corrected for its size, with r²SCAN's changes of energy in a larger supercell of 128 atoms at four k-points", "program": "Our DFT code, after the semilocal runs in VASP 6.6.1, with our own scripts for the search, the relaxations and the size correction", "known_error": "As it's run here, against 16 measured levels of s and p elements on a site (13 in Si or Ge), this method was 0.10 eV off on average, or 10% of the gap (42% at worst), and mostly too high, where guessing mid-gap is 31% off. That passed our mark. It gave no value for 2 more. The tests of the method as it's run here weren't blind: the calculation, and our rules for which values count, were refined after results on those cases had been seen, though nothing was fitted to them."}, "values": {"host_band_gap_eV": 1.09, "stable_charges": [1, 0, -1, -2], "transition_levels": [{"charges": "+1/0", "above_valence_band_eV": 0.24, "below_conduction_band_eV": 0.84}, {"charges": "0/-1", "above_valence_band_eV": 0.56, "below_conduction_band_eV": 0.53}, {"charges": "-1/-2", "above_valence_band_eV": 0.98, "below_conduction_band_eV": 0.11}], "capture_of_a_carrier": {"check_of_the_relaxation_energy": {"method": "r²SCAN in VASP, on its own structures, corrected for each cell's size", "in_the_first_supercell_at_one_k_point_eV": 0.1, "in_128_atoms_with_four_k_points_eV": 0.04, "note": "With those four the defect's level is a partly filled band, which can hide a real Jahn–Teller distortion, so that cell's value may itself be too low."}, "doubt": "In r²SCAN a larger supercell with four k-points makes the relaxation energy 60% lower. With those four the defect's level is a partly filled band, which can hide a real Jahn–Teller distortion, so that cell's value may itself be too low. Neither cell's value is known to be right. This capture's own is the first cell's, so it and the distance, Huang–Rhys factor, barrier and emission that go with it can't be trusted. The zero-phonon line doesn't depend on it.", "charge_before": -1, "captures": "hole", "zero_phonon_line_eV": 0.56, "relaxation_energy_eV": 0.09, "mean_phonon_energy_meV": 46, "huang_rhys_factor": null, "classical_barrier_to_nonradiative_capture_eV": null, "emission_peak_if_radiative_eV": null, "emission_width_at_300_K_eV": null}}}}, "formation_energy_from_the_elements_in_mid_gap": {"about": "The guest comes from its element at 0 K, and any atom that it replaces returns to its own, so no compound limits their chemical potentials. The Fermi level is in the middle of HSE06's gap, and each method has its own lowest charge there. The elements have r²SCAN's structures and magnetic orders in each method, but for weak moments and moves worth under 0.05 eV, and any change that r²SCAN found in a larger supercell is added in each. Unless it's noted otherwise, the r²SCAN and rev-vdW-DF2 values are VASP's, shifted by our DFT code's difference from it on single points in r²SCAN. The HSE06 value comes from the same code and supercells as its levels, with no dispersion forces. The rev-vdW-DF2 value comes from single points in VASP on r²SCAN's structures and spins, at each charge within 0.5 eV of the lowest in r²SCAN. HSE06's and rev-vdW-DF2's formation energies haven't been checked against measurements.", "r²SCAN": {"no_value": "It isn't settled in this method."}, "HSE06": {"program": "our DFT code", "charge": -1, "energy_eV": 2.83, "by_charge_with_fermi_level_at_valence_band_top_eV": {"+1": 2.7, "0": 2.9, "−1": 3.4, "−2": 4.35}}, "rev-vdW-DF2": {"no_value": "It isn't settled in this method."}}, "explaining_quantities": {"about": "These are for the first supercell, and the charges that came out stable, except those whose energy is only an estimate. Each functional relaxes from the last one's structure, and stops once it's predicted to gain under 8 meV more (16 in r²SCAN, after its first step), so distances may be a few hundredths of an Å off its own minimum, or still the last one's. One k-point can split bonds that should be equal, by as much as 6% for a soft centre in a narrow gap, and so a splitting of that size doesn't show a real distortion. A guest's move off its site may be false too. Orbitals are Kohn–Sham ones at the supercell's one k-point, which misses the band edges, and count from that functional's own valence-band top with no correction for the cell's charge, so they aren't transition levels. The nearest atoms needn't all be bonded.", "host_band_edges_on_r²SCAN's_structure_with_the_mean_potentials_aligned": {"r²SCAN": {"valence_band_top_eV": 0.0, "conduction_band_bottom_eV": 0.79}, "HSE06": {"valence_band_top_eV": -0.26, "conduction_band_bottom_eV": 0.88}}, "host_static_permittivity_in_r²SCAN_principal_values": [11.7, 11.7, 11.7], "r²SCAN": {"moments_and_shares": "within VASP's atomic spheres", "nearest_atoms_of_the_replaced_atom_Å": {"Si": [2.35, 2.35, 2.36, 2.36]}, "by_charge": {"0": {"is_settled": false, "no_atom_moved_in_this_functional": true, "nearest_atoms_Å": {"Si": [2.43, 2.43, 2.55, 2.56]}, "guest_off_its_site_Å": 0.07, "largest_move_of_a_host_atom_Å": 0.19, "the_cell's_moment_μB": 0, "highest_filled_orbital": {"eV": 0.07, "percent_on_the_guest": 20}, "lowest_empty_orbital": {"eV": 0.5, "percent_on_the_guest": 14}}, "-1": {"no_atom_moved_in_this_functional": true, "nearest_atoms_Å": {"Si": [2.43, 2.44, 2.49, 2.5]}, "guest_off_its_site_Å": 0.03, "largest_move_of_a_host_atom_Å": 0.13, "the_cell's_moment_μB": 1, "moment_on_the_guest_μB": 0.07, "highest_filled_orbital": {"eV": 0.32, "percent_on_the_guest": 14}, "lowest_empty_orbital": {"eV": 0.72, "percent_on_the_guest": 18}}, "-2": {"no_atom_moved_in_this_functional": true, "nearest_atoms_Å": {"Si": [2.43, 2.43, 2.43, 2.43]}, "guest_off_its_site_Å": 0.01, "largest_move_of_a_host_atom_Å": 0.09, "the_cell's_moment_μB": 0, "highest_filled_orbital": {"eV": 0.57, "percent_on_the_guest": 18}, "lowest_empty_orbital": {"eV": 1.24, "percent_on_the_guest": 1}}}}, "HSE06": {"moments_and_shares": "Hirshfeld's and Voronoi's, in our DFT code", "nearest_atoms_of_the_replaced_atom_Å": {"Si": [2.35, 2.35, 2.36, 2.36]}, "by_charge": {"+1": {"nearest_atoms_Å": {"Si": [2.48, 2.52, 2.66, 2.66]}, "guest_off_its_site_Å": 0.09, "largest_move_of_a_host_atom_Å": 0.26, "the_cell's_moment_μB": 1, "moment_on_the_guest_μB": 0.19, "highest_filled_orbital": {"eV": -0.04, "percent_on_the_guest": 14}, "lowest_empty_orbital": {"eV": 0.6, "percent_on_the_guest": 15}}, "0": {"nearest_atoms_Å": {"Si": [2.45, 2.45, 2.59, 2.6]}, "guest_off_its_site_Å": 0.08, "largest_move_of_a_host_atom_Å": 0.22, "the_cell's_moment_μB": 0, "highest_filled_orbital": {"eV": 0.08, "percent_on_the_guest": 15}, "lowest_empty_orbital": {"eV": 0.84, "percent_on_the_guest": 12}}, "-1": {"nearest_atoms_Å": {"Si": [2.45, 2.45, 2.52, 2.52]}, "guest_off_its_site_Å": 0.05, "largest_move_of_a_host_atom_Å": 0.15, "the_cell's_moment_μB": 1, "moment_on_the_guest_μB": 0.16, "highest_filled_orbital": {"eV": 0.3, "percent_on_the_guest": 10}, "lowest_empty_orbital": {"eV": 1.1, "percent_on_the_guest": 13}}, "-2": {"nearest_atoms_Å": {"Si": [2.45, 2.45, 2.45, 2.45]}, "guest_off_its_site_Å": 0.0, "largest_move_of_a_host_atom_Å": 0.1, "the_cell's_moment_μB": 0, "highest_filled_orbital": {"eV": 0.54, "percent_on_the_guest": 13}, "lowest_empty_orbital": {"eV": 1.62, "percent_on_the_guest": 0}}}}, "DD-RSH-CAM": {"moments_and_shares": "Hirshfeld's and Voronoi's, in our DFT code", "nearest_atoms_of_the_replaced_atom_Å": {"Si": [2.35, 2.35, 2.36, 2.36]}, "by_charge": {"+1": {"nearest_atoms_Å": {"Si": [2.49, 2.53, 2.67, 2.67]}, "guest_off_its_site_Å": 0.08, "largest_move_of_a_host_atom_Å": 0.27, "the_cell's_moment_μB": 1, "moment_on_the_guest_μB": 0.18, "highest_filled_orbital": {"eV": 0.0, "percent_on_the_guest": 14}, "lowest_empty_orbital": {"eV": 0.65, "percent_on_the_guest": 15}}, "0": {"nearest_atoms_Å": {"Si": [2.46, 2.46, 2.6, 2.61]}, "guest_off_its_site_Å": 0.07, "largest_move_of_a_host_atom_Å": 0.23, "the_cell's_moment_μB": 0, "highest_filled_orbital": {"eV": 0.13, "percent_on_the_guest": 15}, "lowest_empty_orbital": {"eV": 0.9, "percent_on_the_guest": 11}}, "-1": {"nearest_atoms_Å": {"Si": [2.46, 2.46, 2.53, 2.54]}, "guest_off_its_site_Å": 0.04, "largest_move_of_a_host_atom_Å": 0.17, "the_cell's_moment_μB": 1, "moment_on_the_guest_μB": 0.15, "highest_filled_orbital": {"eV": 0.34, "percent_on_the_guest": 10}, "lowest_empty_orbital": {"eV": 1.13, "percent_on_the_guest": 12}}, "-2": {"nearest_atoms_Å": {"Si": [2.46, 2.46, 2.46, 2.46]}, "guest_off_its_site_Å": 0.01, "largest_move_of_a_host_atom_Å": 0.11, "the_cell's_moment_μB": 0, "highest_filled_orbital": {"eV": 0.58, "percent_on_the_guest": 13}, "lowest_empty_orbital": {"eV": 1.55, "percent_on_the_guest": 0}}}}}, "structure": {"host": {"relaxed_in": "r²SCAN", "relaxed_by": "our DFT code", "origin_choice": 2, "cell": {"a": 5.444}, "sites": [["Si", "8a", 0.125, 0.125, 0.125]], "starting_structure": "a measured one from the Crystallography Open Database"}, "defect_in_r²SCAN": {"supercell_vectors_Å": [[8.167, -8.167, 0.0], [8.167, 0.0, 8.167], [0.0, -8.167, 8.167]], "the_16_nearest_atoms_from_the_guest_by_charge_Å": {"0, not settled": [["Si", 1.43, 1.43, -1.34], ["Si", -1.45, -1.43, -1.34], ["Si", 1.4, -1.41, 1.6], ["Si", -1.42, 1.4, 1.59], ["Si", 2.67, -2.68, 0.05], ["Si", 2.71, 0.03, -2.67], ["Si", -2.7, 2.69, 0.04], ["Si", 0.02, 2.72, -2.67], ["Si", -0.04, -2.73, -2.68], ["Si", -2.74, -0.03, -2.68], ["Si", 2.72, 2.74, 0.05], ["Si", -2.75, -2.73, 0.04], ["Si", 2.73, 0.03, 2.82], ["Si", 0.01, 2.74, 2.82], ["Si", -0.04, -2.74, 2.82], ["Si", -2.76, -0.03, 2.82]], "-1": [["Si", 1.42, 1.41, -1.38], ["Si", -1.42, -1.41, -1.38], ["Si", 1.41, -1.41, 1.5], ["Si", -1.41, 1.41, 1.5], ["Si", 2.71, -2.71, 0.03], ["Si", -2.71, 2.71, 0.03], ["Si", 0.03, 2.72, -2.7], ["Si", 2.72, 0.03, -2.7], ["Si", -0.03, -2.73, -2.7], ["Si", -2.73, -0.03, -2.7], ["Si", 2.72, 2.72, 0.0], ["Si", -2.73, -2.72, 0.0], ["Si", 0.0, -2.74, 2.77], ["Si", 0.0, 2.73, 2.77], ["Si", 2.73, 0.0, 2.77], ["Si", -2.74, 0.0, 2.77]], "-2": [["Si", 1.4, 1.4, -1.41], ["Si", -1.41, 1.41, 1.39], ["Si", 1.41, -1.41, 1.39], ["Si", -1.4, -1.4, -1.42], ["Si", 2.71, 2.72, -0.04], ["Si", 0.03, -2.72, 2.71], ["Si", -2.72, -2.71, -0.05], ["Si", 2.72, -0.03, 2.71], ["Si", -2.73, 0.04, 2.71], ["Si", -0.04, 2.72, 2.71], ["Si", 2.72, 0.03, -2.73], ["Si", 0.03, 2.72, -2.73], ["Si", -0.04, -2.72, -2.73], ["Si", -2.73, -0.03, -2.73], ["Si", 2.73, -2.73, 0.02], ["Si", -2.74, 2.73, 0.02]]}}}, "notes": {"on all the methods": ["Charges from +2 to −2 were calculated, in a supercell of 54 atoms whose images lie 11.5 Å apart. There, at one mean-value k-point, away from Γ, VASP relaxed 43 defect structures with PBEsol, and then, with r²SCAN, the best at each charge that the defect held. A relaxation stops, often at its first step in the second functional, once it is predicted to gain under 4 meV more in the first or 8 meV in the second (16 after its first step), and that gain is counted. One that runs out of steps may have up to 50 meV left. The size correction (after Kumagai and Oba) uses a static permittivity of 11.7. Of the structures in PBEsol, 28 began from random distortions, at charges of +2, +1, 0, −1 and −2. Where PBEsol left other forms near the best there, the lowest few were relaxed in r²SCAN too. That stage found no clearly lower state that is counted.", "Only the nearest neighbours are listed, so longer bonds may be left out.", "Every value leaves out spin–orbit coupling, which in r²SCAN narrows the host's gap by 0.02 eV (2%).", "The host was relaxed with its symmetry kept. On a coarser k-mesh that both codes took, VASP's gap with the supercell's PAW files differs from our DFT code's in HSE06 by +0.010 eV (+0.9%), and in DD-RSH-CAM by +0.034 eV (+3.1%).", "DD-RSH-CAM's share of exact exchange comes from the electronic permittivity in r²SCAN, and wasn't made self-consistent. Fitted to the screening in the random-phase approximation on r²SCAN's bands, its inverse range is 1.23 Å⁻¹.", "The search can still miss a lower structure. In 91 settled defects of a random sample, twelve further random starting structures at each charge that they held lowered the least energy at some Fermi level by over 0.1 eV in 11, in r²SCAN's first supercell. The median of those falls was 0.4 eV (17% of the gap), and the largest 1.9 eV. Counting unstable charges too, 27 of 424 states fell by over 0.1 eV. This record's values include no such further random structures.", "To scale any error here, 0.1 eV is 8.8% of this crystal's gap in HSE06. The tests and other runs of ours that the methods' notes cite mostly used earlier builds of the programs."], "on r²SCAN": ["Aligned by the mean electrostatic potential, HSE06's valence-band top lies 0.26 eV below r²SCAN's, and its conduction-band bottom 0.09 eV above r²SCAN's, whose gap is 0.79 eV with the supercell's settings. Unless it is said below, a deep level stays put while those edges move, so its depth changes by that edge's shift.", "With r²SCAN, VASP also relaxed the states that are stable or nearly so in a larger supercell, of 128 atoms whose images lie 15.4 Å apart, and corrected them likewise. That changed their energies by +0.24 eV at 0, +0.08 eV at −1 and −0.15 eV at −2. In that cell they and the perfect crystal were last relaxed with four k-points in place of one, which by itself changed their energies by up to 0.09 eV. The results include those changes, while the structures and the relaxation that follows a capture are the first cell's. Any other charge takes the change of the nearest one that was repeated. Counting from the valence-band top, the first cell alone gave (0/−1) at 0.80 eV. Not all of that is settled. A still larger cell might move (0/−1), (−1/−2) and the formation energy by up to as much again, either way.", "It isn't clear whether one of its orbitals shifts with a band edge from r²SCAN to HSE06, which leaves its donor level (between 0.81 and 1.14 eV below the conduction-band bottom) and its acceptor level (between 0.33 and 0.64 eV above the valence-band top) unsettled.", "At a charge of −2, it has 4 Si at 2.43 Å, where Si had 4 Si at 2.36 Å. At a charge of −1, with one unpaired electron and 58% of the atoms' spin on two Si and one Cd, it has 4 Si at 2.43 to 2.50 Å, where Si had 4 Si at 2.36 Å. At a charge of 0, it has 4 Si at 2.43 to 2.56 Å, where Si had 4 Si at 2.36 Å.", "At a charge of −1 the defect can capture a hole from the valence-band top, which frees 0.64 eV. Its luminescence isn't settled, since its level (0/−1) turns on whether one of its orbitals moves with a band edge, which is in doubt, so these numbers are only for information. The atoms then move, by 0.9 amu^½ Å in mass-weighted distance, and give 0.10 eV to phonons, so the emission peaks at 0.54 eV. By the forces that set off that motion, the phonons' mean energy is 45 meV, and so the Huang–Rhys factor is 2.2. That makes the band 0.16 eV wide at half its height in the cold, and 0.19 eV at 300 K. The two states' parabolas cross 0.71 eV up, which is the classical barrier to capture without light. Any error in HSE06's gap passes into these energies.", "The spin isn't settled, since in the first supercell, with two unpaired electrons the charge of 0 lies only about 0.14 eV higher than with none. That near the conduction-band bottom, and at so high a charge, (−1/−2) may not lie in the gap at all, given the error of the correction for the cell's size.", "These further numbers aren't settled. A state at a charge of +1 isn't counted, since a carrier is too loosely held for this method to be trusted on its energy. If it is counted, then by r²SCAN's own states, at +2, +1, 0, −1 and −2, (+1/0) lies 0.03 eV above the valence-band top. A carrier in a wide orbital is counted from its band edge there, and moves with it from r²SCAN to HSE06. The energy of so spread a hole depends on the cell. At its one k-point, the perfect crystal's highest filled level lies 0.16 eV below the valence-band top.", "These numbers aren't settled, and are only for information. With the Fermi level at the valence-band top, the formation energy came out at 2.92 eV at a charge of +2 and 2.59 eV at 0. Counted from the valence-band top, the runs put the level (0/−1) at 0.64 eV. In mid-gap the formation energy came out at 2.59 eV.", "The level (−1/−2) lies inside r²SCAN's own conduction band, and would leave the gap if it moved with that edge to HSE06's.", "The chemical potentials rest on energies at 0 K in r²SCAN, by our DFT code, of the elements, the host and any competing phases, each relaxed within its symmetry and searched for lower magnetic states in small cells. Those phases were picked from lists of known and predicted crystals by earlier calculations and learned potentials' estimates, so one may have been missed. Unmeasured cells that seem to be only the host with a little of the guest weren't counted."], "on HSE06": ["Our DFT code then relaxed the perfect cell and six of the defect's structures in HSE06, on the same lattice. The perfect cell's atoms hardly moved. The valence-band top is the perfect cell's highest level, moved by HSE06's step from its k-point to the true top, and the gap of 1.1 eV is HSE06's by our DFT code.", "At each structure's end our DFT code searched for a lower electronic state, with the net spin free. The atoms were held in that search, so it can miss a state that is lower only once they have moved. For the states that count it found none more than 0.03 eV lower.", "With r²SCAN, VASP also relaxed the states that are stable or nearly so in a larger supercell, of 128 atoms whose images lie 15.4 Å apart, and corrected them likewise. That changed their energies by +0.24 eV at 0, +0.08 eV at −1 and −0.15 eV at −2. In that cell they and the perfect crystal were last relaxed with four k-points in place of one, which by itself changed their energies by up to 0.09 eV. HSE06 wasn't run in that cell, and its energies at those charges are given the same changes. A still larger cell might move a level by up to as much again, either way. Any other charge takes the change of the nearest one that was repeated.", "As the Fermi level rises through the gap, the defect's charge goes from +1 to 0, then −1, then −2. (+1/0) lies 0.19 eV above the valence-band top and 0.95 eV below the conduction-band bottom. (0/−1) lies 0.51 eV above the valence-band top and 0.64 eV below the conduction-band bottom. (−1/−2) lies 0.95 eV above the valence-band top and 0.19 eV below the conduction-band bottom.", "Counting from the valence-band top, the study from r²SCAN's energies, in the same gap, has (0/−1) at 0.64 eV; (−1/−2) at 1.07 eV. Not all of that study's levels are settled.", "At a charge of −2, it has 4 Si at 2.45 Å, where Si had 4 Si at 2.36 Å. At a charge of −1, with one unpaired electron and 54% of the atoms' spin on two Si and one Cd, it has 4 Si at 2.45 to 2.52 Å, where Si had 4 Si at 2.36 Å. At a charge of 0, it has 4 Si at 2.45 to 2.60 Å, where Si had 4 Si at 2.36 Å. At a charge of +1, with one unpaired electron and 56% of the atoms' spin on one Cd and three Si, it has 4 Si at 2.48 to 2.66 Å, where Si had 4 Si at 2.36 Å.", "The defect's own relaxation in HSE06 gained 0.03 eV at +2, 0.03 eV at +1, 0.02 eV at 0, 0.01 eV at −1 and 0.00 eV at −2.", "At a charge of 0 the defect can capture an electron from the conduction-band bottom, which frees 0.64 eV. The atoms then move, by 1.0 amu^½ Å in mass-weighted distance, and give 0.15 eV to phonons, so the emission peaks at 0.49 eV. By the forces that set off that motion, the phonons' mean energy is 46 meV, and so the Huang–Rhys factor is 3.2. That makes the band 0.19 eV wide at half its height in the cold, and 0.23 eV at 300 K. The two states' parabolas cross 0.41 eV up, which is the classical barrier to capture without light. Any error in HSE06's gap passes into these energies. Stiff modes rule the phonons' mean energy, so the Huang–Rhys factor is a lower bound. This hybrid's light, as it's calculated here, wasn't checked against measurement.", "That near the conduction-band bottom, and at so high a charge, (−1/−2) may not lie in the gap at all, given the error of the correction for the cell's size."], "on DD-RSH-CAM": ["Our DFT code then relaxed the perfect cell and six of the defect's structures in DD-RSH-CAM, on the same lattice. The perfect cell's atoms hardly moved. The valence-band top is the perfect cell's highest level, moved by DD-RSH-CAM's step from its k-point to the true top, and the gap of 1.1 eV is DD-RSH-CAM's by our DFT code. DD-RSH-CAM's share of exact exchange falls from 100% at short range to 8% at long range, which is the inverse of the crystal's electronic permittivity, and is half way between at 0.4 Å.", "At each structure's end our DFT code searched for a lower electronic state, with the net spin free. The atoms were held in that search, so it can miss a state that is lower only once they have moved. For the states that count it found none more than 0.03 eV lower.", "With r²SCAN, VASP also relaxed the states that are stable or nearly so in a larger supercell, of 128 atoms whose images lie 15.4 Å apart, and corrected them likewise. That changed their energies by +0.24 eV at 0, +0.08 eV at −1 and −0.15 eV at −2. In that cell they and the perfect crystal were last relaxed with four k-points in place of one, which by itself changed their energies by up to 0.09 eV. DD-RSH-CAM wasn't run in that cell, and its energies at those charges are given the same changes. A still larger cell might move a level by up to as much again, either way. Any other charge takes the change of the nearest one that was repeated.", "As the Fermi level rises through the gap, the defect's charge goes from +1 to 0, then −1, then −2. (+1/0) lies 0.24 eV above the valence-band top and 0.84 eV below the conduction-band bottom. (0/−1) lies 0.56 eV above the valence-band top and 0.53 eV below the conduction-band bottom. (−1/−2) lies 0.98 eV above the valence-band top and 0.11 eV below the conduction-band bottom.", "Counting from the valence-band top, the study from r²SCAN's energies, in HSE06's gap of 1.1 eV, has (0/−1) at 0.64 eV; (−1/−2) at 1.07 eV. That puts (0/−1) 0.50 eV and (−1/−2) 0.07 eV below HSE06's conduction-band bottom. Not all of that study's levels are settled.", "At a charge of −2, it has 4 Si at 2.46 Å, where Si had 4 Si at 2.36 Å. At a charge of −1, with one unpaired electron and 53% of the atoms' spin on two Si and one Cd, it has 4 Si at 2.46 to 2.54 Å, where Si had 4 Si at 2.36 Å. At a charge of 0, it has 4 Si at 2.46 to 2.61 Å, where Si had 4 Si at 2.36 Å. At a charge of +1, with one unpaired electron and 54% of the atoms' spin on one Cd and three Si, it has 4 Si at 2.49 to 2.67 Å, where Si had 4 Si at 2.36 Å.", "The defect's own relaxation in DD-RSH-CAM gained 0.04 eV at +2, 0.04 eV at +1, 0.03 eV at 0, 0.02 eV at −1 and 0.01 eV at −2.", "At a charge of −1 the defect can capture a hole from the valence-band top, which frees 0.56 eV. The atoms then move, by 0.9 amu^½ Å in mass-weighted distance, and give 0.09 eV to phonons. By the forces that set off that motion, the phonons' mean energy is 46 meV. Any error in DD-RSH-CAM's gap passes into these energies. This hybrid's light, as it's calculated here, wasn't checked against measurement. In r²SCAN a larger supercell with four k-points makes the relaxation energy 60% lower. With those four the defect's level is a partly filled band, which can hide a real Jahn–Teller distortion, so that cell's value may itself be too low. Neither cell's value is known to be right. This capture's own is the first cell's, so it and the distance, Huang–Rhys factor, barrier and emission that go with it can't be trusted. The zero-phonon line doesn't depend on it.", "That near the conduction-band bottom, and at so high a charge, (−1/−2) may not lie in the gap at all, given the error of the correction for the cell's size."]}, "run_times": ["HSE06 single point, with a search for lower states, in our DFT code (54 atoms): 11 s on one H100.", "HSE06 relaxation, with a search for lower states, in our DFT code (54 atoms): 17 s on one H200.", "HSE06 band edges of the host in our DFT code (2 atoms): 4 s on 16 vCPUs (AMD EPYC).", "HSE06 relaxation, with a search for lower states, in our DFT code, 6 runs (54 atoms): 70 to 293 s each on 8 vCPUs (AMD EPYC).", "DD-RSH-CAM single point, with a search for lower states, in our DFT code, 2 runs (54 atoms): 12 to 16 s each on one H100.", "DD-RSH-CAM relaxation, with a search for lower states, in our DFT code (54 atoms): 11 s on one H100.", "DD-RSH-CAM band edges of the host in our DFT code (2 atoms): 5 s on 16 vCPUs (AMD EPYC).", "DD-RSH-CAM relaxation, with a search for lower states, in our DFT code, 6 runs (54 atoms): 84 to 331 s each on 8 vCPUs (AMD EPYC).", "HSE06 single point, with a search for lower states, in our DFT code (54 atoms): 13 s on one H200.", "HSE06 single point of a reference in our DFT code, 2 runs (2 atoms): 7 to 17 s each on 8 vCPUs (AMD EPYC).", "r²SCAN single point, with a search for lower states, in our DFT code, 4 runs (54 atoms): 21 to 38 s each on 8 vCPUs (AMD EPYC).", "r²SCAN single point of a reference in our DFT code, 2 runs (2 atoms): 2 to 5 s each on 8 vCPUs (AMD EPYC)."]}